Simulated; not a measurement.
{"formula": "Rb2P3", "space_group": "Fmmm", "property": "Seebeck coefficient against doping and temperature", "of": {"carriers": "electrons"}, "method": {"name": "Boltzmann equation at a constant relaxation time, on HSE06's bands with spin–orbit coupling", "program": "The DFT code and BoltzTraP2 26.3.1", "known_error": "In our tests on 16 doped crystals with gaps under 1 eV in r²SCAN, it missed 66 measured coefficients by 20 μV/K in the median, and nine in ten by under 70. Our tests had bands that were fitted to HSE06's levels at fewer k-points."}, "notes": ["Each mass is that of one parabolic band with as many electrons and the same conductivity or Seebeck coefficient.", "The values without an axis are for grains of all orientations side by side.", "While one sign of carrier conducts, the coefficient depends on how the relaxation time changes with energy, and not on its length. The second set of values has scattering in proportion to the density of states, which in doped crystals missed measurements by more, nearly always falling short, and sometimes had the wrong sign.", "Doping only moves the Fermi level in the static crystal's bands, which is crude at 10²¹ per cm³. Phonon drag and polarons are left out, and whether the crystal can be so doped or so heated isn't calculated."], "caution": "The crystal's structure or ground state is in some doubt; see the notes after the results.", "values": {"net_doping_per_cm3": [1e+18, 1e+19, 1e+20, 1e+21], "seebeck_coefficient_microvolt_per_K": {"300 K": [-452, -261, -121, -50], "600 K": [-596, -401, -224, -100], "900 K": [-683, -487, -297, -140]}, "seebeck_coefficient_with_scattering_by_density_of_states_microvolt_per_K": {"300 K": [-385, -193, -29, 26], "600 K": [-490, -293, -109, 5], "900 K": [-567, -371, -179, -31]}, "seebeck_coefficient_by_axis_microvolt_per_K": {"a": {"300 K": [-464, -273, -135, -95], "600 K": [-639, -444, -270, -146], "900 K": [-732, -537, -346, -177]}, "b": {"300 K": [-457, -266, -130, -69], "600 K": [-615, -419, -243, -115], "900 K": [-695, -501, -310, -141]}, "c": {"300 K": [-447, -256, -114, -14], "600 K": [-575, -379, -199, -60], "900 K": [-655, -458, -267, -110]}}, "conductivity_over_relaxation_time_1e18_per_ohm_m_s": {"300 K": [0.047, 0.46, 3.9, 19], "600 K": [0.031, 0.31, 2.7, 16], "900 K": [0.021, 0.2, 1.9, 14]}, "conductivity_over_relaxation_time_by_axis_1e18_per_ohm_m_s": {"a": {"300 K": [0.021, 0.21, 1.9, 14], "600 K": [0.017, 0.17, 1.6, 13], "900 K": [0.014, 0.14, 1.4, 12]}, "b": {"300 K": [0.03, 0.3, 2.6, 16], "600 K": [0.022, 0.22, 2.0, 14], "900 K": [0.016, 0.16, 1.5, 12]}, "c": {"300 K": [0.089, 0.87, 7.1, 26], "600 K": [0.054, 0.53, 4.5, 20], "900 K": [0.031, 0.31, 2.9, 17]}}, "undoped_seebeck_coefficient_microvolt_per_K": {"600 K": -27, "900 K": 64}, "undoped_seebeck_coefficient_with_scattering_by_density_of_states_microvolt_per_K": {"600 K": -23, "900 K": 156}, "undoped_seebeck_coefficient_by_axis_microvolt_per_K": {"a": {"600 K": 236, "900 K": 166}, "b": {"600 K": 503, "900 K": 396}, "c": {"600 K": -730, "900 K": -457}}, "undoped_conductivity_over_relaxation_time_1e18_per_ohm_m_s": {"600 K": 8.6e-06, "900 K": 0.0013}, "undoped_conductivity_over_relaxation_time_by_axis_1e18_per_ohm_m_s": {"a": {"600 K": 6e-06, "900 K": 0.001}, "b": {"600 K": 1e-05, "900 K": 0.0016}, "c": {"600 K": 9.8e-06, "900 K": 0.0012}}, "undoped_carriers_of_each_sign_per_cm3": {"600 K": 140000000000000.0, "900 K": 2.8e+16}, "fermi_level_above_the_conduction_band_bottom_eV": {"300 K": [-0.07, 0.0, 0.09, 0.23], "600 K": [-0.22, -0.1, 0.03, 0.2], "900 K": [-0.41, -0.23, -0.05, 0.16]}, "conductivity_mass_in_electron_masses": {"300 K": [0.6, 0.61, 0.73, 1.5], "600 K": [0.91, 0.92, 1.0, 1.8], "900 K": [1.4, 1.4, 1.5, 2.1]}, "seebeck_mass_in_electron_masses": {"300 K": [0.72, 0.74, 0.98, 1.7], "600 K": [1.1, 1.1, 1.3, 1.8], "900 K": [1.5, 1.5, 1.5, 1.8]}, "highest_power_factor_over_relaxation_time_1e10_W_per_m_K2_s": {"300 K": 6.5, "600 K": 17, "900 K": 27}, "doping_at_that_power_factor_per_cm3": {"300 K": 3e+20, "600 K": 5e+20, "900 K": 7e+20}, "seebeck_coefficient_at_that_power_factor_microvolt_per_K": {"300 K": -89, "600 K": -136, "900 K": -158}, "with_a_coefficient_of_at_least_100_microvolt_per_K": {"highest_power_factor_over_relaxation_time_1e10_W_per_m_K2_s": {"300 K": 6.3}, "doping_at_that_power_factor_per_cm3": {"300 K": 2e+20}, "seebeck_coefficient_at_that_power_factor_microvolt_per_K": {"300 K": -100}}, "gap_of_these_bands_eV": 1.35}, "structure": {"cell": {"a": 8.931, "b": 9.609, "c": 14.53}, "sites": [["Rb", "8f", 0.25, 0.25, 0.25], ["Rb", "8h", 0, 0.22, 0], ["P", "8i", 0, 0, 0.3508], ["P", "16n", 0.2083, 0, 0.4259]], "relaxed_in": "r²SCAN+rVV10", "starting_structure": "a measured one from the Crystallography Open Database"}, "ground_state": {"method": "r²SCAN+rVV10", "program": "dft", "energy_above_hull_meV_per_atom": 0, "magnetic_order": "none"}, "notes_on_the_results": {"notes": ["HSE06's levels were calculated at every k-point. A rough fit to them, from r²SCAN's bands, served only to choose the first of those k-points.", "The bands have a gap of 1.35 eV, against a gap of 0.97 eV in r²SCAN with spin–orbit coupling.", "Within 0.3 eV of their bottom, the conduction bands have minima at the zone-boundary point k = (0, 1, 0) (one valley), at the zone-boundary point k = (1, 0, 0) (one valley, 0.11 eV higher) and at a point near k = (0, 0, 0.53) (2 valleys, 0.30 eV higher). Here k is in the reciprocal axes of the conventional cell. Valleys with a barrier of under 15 meV between them count as one. Where two bands cross, the interpolation can make the crossing look like a valley.", "The sums count the calculated bands' states within 1.2 eV of the band edges, with BoltzTraP2's limit on the Fermi function's argument (fd._FD_XMAX) set to 60. For the second set, our script finds the mean squared velocity at each energy in bins of 0.005 meV, on up to eight randomly shifted k-meshes.", "BoltzTraP2 interpolated the bands from 136 k-points that symmetry leaves distinct, and misses further points near the edges by about 2 meV. As a check, the sums were repeated with those further points in the interpolation, with other random shifts. That changes the given tables of Seebeck coefficients and conductivities by 4% or less, with a coefficient's size taken as at least 86 μV/K and at most 500.", "The undoped values hang on the gap, and the coefficient above all on the assumption that electrons and holes have the same relaxation time. At 600 and 900 K they hold only for a perfect crystal, since a real one's defects can outnumber so few carriers. At 300 K so few carriers cross the gap that they aren't given.", "The highest power factor is sought among the dopings of 10¹⁷ to 10²¹ per cm³ that give the coefficient the carriers' own sign, and leave the Fermi level within 0.5 eV of the gap. At 300 K its coefficient is under 100 μV/K in size, so the carriers' own conduction of heat would leave a poor thermoelectric.", "The remaining notes are on the crystal's structure and ground state.", "At its size, the gap in r²SCAN+rVV10 is typically 20 to 40% too narrow, by our tests, and can be under half the real one."]}, "run_times": {"this_property": ["r²SCAN single point, 2 runs (10 atoms): 9 s (32 k-points) and 14 s (147 k-points) on 4 vCPUs (AMD EPYC).", "r²SCAN single point with band energies, 2 runs (10 atoms, 32 k-points): 5 s (bands at 19 k-points) and 14 s (bands at 65 k-points) on 4 vCPUs (AMD EPYC).", "r²SCAN+SOC single point with band energies, 6 runs (10 atoms, 32 k-points): from 7 s (bands at 8 k-points) to 19 s (bands at 82 k-points) on 16 vCPUs (Intel Xeon), summing to 68 s.", "Gaussian-process model of a hybrid's correction to the bands, 4 runs: 1 s each on 4 vCPUs, summing to 4 s.", "HSE06+SOC single point with band energies, 3 runs (10 atoms, 3×3×3 k-mesh, light settings): from 72 s (bands at 18 k-points) to 74 s (bands at 14 k-points) on 16 vCPUs (Intel Xeon), summing to 3.6 min.", "HSE06+SOC single point with band energies, 3 runs (10 atoms, 3×3×3 k-mesh, light settings): from 75 s (bands at 5 k-points) to 20 min (bands at 93 k-points) on 16 vCPUs (Intel Xeon), summing to 39 min.", "BoltzTraP2, band interpolation and Boltzmann transport, 2 runs (10 atoms, 6 bands): 9 s (160 irreducible k-points) and 11 s (136 irreducible k-points) on 4 vCPUs (AMD EPYC).", "BoltzTraP2, band interpolation and search for valleys (10 atoms, 6 bands, 136 irreducible k-points): 3 s on 4 vCPUs (AMD EPYC).", "Together these used 12 vCPU-hours."]}}